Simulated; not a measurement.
{"formula": "Mn2FeZn", "space_group": "P4mm", "property": "relaxed structure and formation energy", "method": {"name": "r²SCAN", "program": "dft", "known_error": "On magnetic metals in our tests, it missed measured formation enthalpies by 0.08 eV per atom and volumes by 2% on average. Its competing phases and elements may have used any of our builds. Put on one zero, their energies agreed within 0.13 meV per atom in nine of ten, but about one magnetic run in fifty ended in another state."}, "notes": ["A learned potential took the relaxation's first steps, and DFT finished it. No distortion of lower symmetry was looked for, except any that an order of spins or orbitals brings, so the crystal may be unstable against one.", "The hull is built from a list of measured and predicted phases of these elements, in the same method. Most of those were relaxed by a learned potential and then loosely by DFT, which in a few left the potential's cell as it was.", "In our tests the cohesive energies of 22 transition metals missed by 0.4 eV per atom on average, and a compound carries its elements' errors in proportion.", "The states at the Fermi level are averaged over about 0.1 eV.", "A label such as Mn1 counts that element's sites, in the structure's order.", "The formation energy is relative to antiferromagnetic δ-Mn (lower in r²SCAN than its usual form), ferromagnetic bcc Fe and hcp Zn.", "Our list of phases has no other structure of this formula, so none was compared.", "r²SCAN puts the magnetic metals Cr, Fe and Co too low in energy beside many of their compounds, so one that has been made can seem unstable, most of all where that element is among its competing phases. In our tests, the formation energies of CoSb, Co₂P, Zr₂Co, HfCo₂, FeGe, FeSi and Cr₃Si lay about 0.1 to 0.2 eV per atom above measured ones, but those of Pt's alloys with Cr or Fe (CrPt₃, FePt, FePt₃ and Fe₃Pt) lay about as far below.", "r²SCAN can give a metal moments that are too large, or that the real one lacks, and can choose the wrong order.", "r²SCAN's large moments on Mn made several metals' volumes over 5% too large in our tests."], "structure": {"cell": {"a": 2.673, "c": 7.603}, "sites": [["Mn", "1a", 0, 0, 0], ["Mn", "1b", 0.5, 0.5, 0.2606], ["Fe", "1a", 0, 0, 0.5055], ["Zn", "1b", 0.5, 0.5, 0.7472]], "relaxed_in": "r²SCAN", "before_relaxation": {"source": "a calculated one from the Alexandria database", "space_group": "P4mm", "cell": {"a": 2.581, "c": 7.18}, "sites": [["Mn", "1a", 0, 0, 0], ["Mn", "1b", 0.5, 0.5, 0.2384], ["Fe", "1a", 0, 0, 0.4685], ["Zn", "1b", 0.5, 0.5, 0.7301]]}}, "values": {"formation_energy_eV_per_atom": 0.009, "energy_above_hull_meV_per_atom": 79, "cohesive_energy_eV_per_atom": 3.14, "band_gap_eV": 0.0, "states_at_fermi_level_per_eV_per_atom": 0.49, "unenhanced_sommerfeld_coefficient_mJ_per_K2_per_mol_of_atoms": 1.17, "density_g_per_cm3": 7.06, "volume_Å3_per_atom": 13.58, "magnetic_order": "antiferromagnetic", "kind_of_order_is_decided_in_this_method": true, "net_moment_μB_per_formula_unit": 0.0, "dimensions_of_bonding": 3, "is_polar": true, "nearest_neighbours_Å": {"Fe–Zn": 2.64, "Mn–Fe": 2.65, "Mn–Mn": 2.67}, "neighbours": {"Mn1": "8 Mn (4 at 2.67 and 4 at 2.74 Å) and 4 Zn at 2.70 Å [cuboctahedron]", "Mn2": "4 Fe at 2.65 Å and 8 Mn (4 at 2.67 and 4 at 2.74 Å) [cuboctahedron]", "Fe": "4 Zn at 2.64 Å, 4 Mn at 2.65 Å and 4 Fe at 2.67 Å [cuboctahedron]", "Zn": "4 Fe at 2.64 Å, 4 Zn at 2.67 Å and 4 Mn at 2.70 Å [cuboctahedron]"}, "lowest_mixture_of_other_formulas": [{"formula": "Mn2Zn", "space_group": "I4/mmm", "share_of_atoms": 0.75, "formation_energy_eV_per_atom": -0.093, "structure_is_from": "our own calculations"}, {"formula": "Fe", "share_of_atoms": 0.25}], "energy_above_that_mixture_meV_per_atom": 79}, "run_times": {"relaxation_and_ground_state": ["The learned potential PET-OMat, first guess at the structure, which DFT may not use (4 atoms): 9 s on 4 vCPUs (Intel Xeon).", "r²SCAN single point, 27 runs (spin-polarised): from 8 s (4 atoms, 196 k-points) to 21 s (8 atoms, 300 k-points, light settings) on 4 vCPUs (AMD EPYC), summing to 6.0 min.", "r²SCAN single point, 3 runs (8 atoms, spin-polarised): from 9 s (400 k-points, light settings) to 19 s (1,944 k-points) on 16 vCPUs (AMD EPYC), summing to 37 s.", "r²SCAN relaxation, 4 runs (4 atoms, spin-polarised): from 15 s (726 k-points, 2 steps) to 52 s (768 k-points, 10 steps) on 4 vCPUs (AMD EPYC), summing to 1.9 min.", "r²SCAN relaxation, 5 runs (spin-polarised): from 11 s (8 atoms, 392 k-points, 2 steps) to 36 s (4 atoms, 3,888 k-points, 7 steps) on 16 vCPUs (AMD EPYC), summing to 2.1 min.", "r²SCAN single point with band energies (8 atoms, 1,944 k-points, bands at 198 k-points, spin-polarised): 28 s on 16 vCPUs (AMD EPYC).", "Together these used 83 vCPU-minutes."]}}